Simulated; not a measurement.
{"formula": "TlS", "space_group": "I4/mcm", "property": "relaxed structure and ground state", "method": {"name": "vdW-DF2", "program": "VASP 6.6.1", "in_general": "The crystal is relaxed with density functional theory in VASP, a plane-wave PAW code, using vdW-DF2, a nonlocal van der Waals functional, with spin. DFT starts from a learned potential's guess (PET-MAD or PET-OMat) where that lies near the starting structure, and from the starting structure too where the guess goes far. A few collinear magnetic orders are tried wherever a moment survives, and the relaxation keeps the starting symmetry unless such an order lowers it. All this is at 0 K, for perfectly ordered crystals, without zero-point energy, spin–orbit coupling or a Hubbard U. VASP gives the energies, forces and stresses, and our own optimiser moves the atoms and the cell, with the stress corrected for the finite cutoff.", "caveats": ["Spin–orbit coupling, which is left out, may narrow or close this gap. In our tests on 202 insulators with thallium, pooled over methods from PBE and r²SCAN to hybrids and G₀W₀, it took 0.15 eV off the gap in the median, and up to 1.0."]}, "structure": {"cell": {"a": 8.199, "c": 7.227}, "sites": [["Tl", "4a", 0, 0, 0.25], ["Tl", "4b", 0, 0.5, 0.25], ["S", "8h", 0.1716, 0.6716, 0]], "relaxed_in": "vdW-DF2", "starting_structure": "a measured one from the Crystallography Open Database", "before_relaxation": {"space_group": "I4/mcm", "cell": {"a": 7.786, "c": 6.8}, "sites": [["Tl", "4a", 0, 0, 0.25], ["Tl", "4b", 0, 0.5, 0.25], ["S", "8h", 0.179, 0.679, 0]]}}, "values": {"volume_Å3_per_atom": 30.36, "density_g_per_cm3": 6.47, "formation_energy_eV_per_atom": -0.285, "band_gap_eV": 0.57, "least_direct_gap_eV": 1.07, "magnetic_order": "none"}, "measured": ["Measured at an unlisted temperature: a = 7.786 Å and c = 6.800 Å (Hahn and Klingler, Zeitschrift für anorganische und allgemeine Chemie 260, 110, 1949; COD 1538054). The relaxed volume is 17.9% larger. In the measured cell, the relaxed fractional coordinates put every atom within 0.09 Å of its measured place."], "notes_on_the_results": {"notes": ["Relaxed TlS: space group I4/mcm, 8 atoms in the primitive cell, 30.36 Å³ per atom, 6.47 g/cm³", "Neighbours: Tl1 has 8 S at 3.53 Å and 2 Tl at 3.61 Å [TlS₈ square antiprism]. Tl2 has 4 S at 2.69 Å [TlS₄ tetrahedron, angles 96 to 117°]. S has 6 Tl (2 at 2.69 and 4 at 3.53 Å, the nearest two 84° apart).", "Formation energy: −0.285 eV per atom, from hcp Tl (space group P6_3/mmc) and orthorhombic S₈ (space group Fddd).", "Magnetism: no moments survive from a start with parallel spins.", "Band gap (vdW-DF2): 0.57 eV, indirect, from the zone-boundary point k = (1, 0, 0) to a point near k = (0.5, 0.5, 0.25). The least direct gap is 1.07 eV, at a point near k = (0.5, 0.5, 0.22). Spin–orbit coupling, which is left out, may narrow or close this gap. In our tests on 202 insulators with thallium, pooled over methods from PBE and r²SCAN to hybrids and G₀W₀, it took 0.15 eV off the gap in the median, and up to 1.0. Here k is in the reciprocal axes of the conventional cell."]}, "run_times": {"this_calculation": ["VASP, vdW-DF2 single point (8 atoms, 3×3×3 k-mesh, spin-polarised, light settings): 36 s on 16 vCPUs (AMD EPYC).", "The learned potential PET-OMat, finite-difference Hessian to precondition DFT's relaxation, 2 runs (8 atoms): 12 to 13 s each on 4 vCPUs (AMD EPYC).", "VASP, vdW-DF2 relaxation, 2 runs (8 atoms): 1.8 min (3×3×3 k-mesh, 4 steps) and 2.3 min (5×5×5 k-mesh, 3 steps) on 16 vCPUs (Intel Xeon).", "VASP, vdW-DF2 single point with band energies (8 atoms, 5×5×5 k-mesh, bands at 86 k-points): 51 s on 16 vCPUs (AMD EPYC).", "Together these used 90 vCPU-minutes."]}}